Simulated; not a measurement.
{"formula": "UNbO5", "space_group": "P222_1", "property": "band gap", "method": {"name": "HSE06, without phonons or spin–orbit coupling", "program": "dft", "known_error": "We have no test on such magnets, and in our tests on four magnetic dioxides of actinides HSE06 missed the measured gap by 0.3 eV on average."}, "notes": ["Whether the gap is direct is judged in the zone of the magnetic cell, which is twice as large as the crystal's primitive cell and folds its bands.", "Spin–orbit coupling, which is left out, splits a partly filled f shell, and may change this gap markedly.", "The remaining notes are on the crystal's structure and ground state.", "The ground state's moments on uranium are the spins alone, without the orbital moments that spin–orbit coupling brings. The real moments on uranium, and their order, may be quite different, or they may vanish.", "r²SCAN+U can choose the wrong magnetic order, or give one to a crystal that really has none."], "structure": {"cell": {"a": 4.105, "b": 6.464, "c": 7.465}, "sites": [["U", "2c", 0, 0.4569, 0.25], ["Nb", "2a", 0.9174, 0, 0], ["O", "2a", 0.4877, 0, 0], ["O", "2c", 0, 0.0857, 0.25], ["O", "2d", 0.5, 0.4512, 0.25], ["O", "4e", 0.0104, 0.304, 0.5437]], "relaxed_in": "r²SCAN+U (U = 1 eV on uranium)", "starting_structure": "a calculated one from the Materials Project"}, "values": {"band_gap_eV": 3.11, "gap_type": "direct", "least_direct_gap_eV": 3.11, "band_gap_with_spin_orbit_eV": null, "sizes_of_the_largest_moments_within_atomic_spheres_μB": {"U": 0.86}}, "ground_state": {"method": "r²SCAN+U", "program": "dft", "energy_above_hull_meV_per_atom": 0, "band_gap_eV": 1.81, "band_gap_with_spin_orbit_eV": 1.64, "magnetic_order": "antiferromagnetic"}, "notes_on_the_results": {"notes": ["HSE06 with spin–orbit coupling isn't set up here for magnets. The change that the coupling makes in r²SCAN+U would leave a gap of 2.94 eV, but what it does to this partly filled shell there needn't hold in HSE06."]}, "run_times": {"this_property": ["HSE06 single point with band energies, 2 runs (28 atoms, 24 k-points, bands at 4 k-points, spin-polarised): 5.5 to 9.0 min each on 16 vCPUs.", "PBEsol+U single point, 2 runs (28 atoms, 8 k-points, spin-polarised): 37 to 43 s each on 4 vCPUs (Intel Xeon).", "PBEsol+U search for the lowest filling of the orbitals (28 atoms, 8 k-points, spin-polarised, light settings): 3.8 min on 4 vCPUs (Intel Xeon).", "Together these used 4.2 vCPU-hours."]}}